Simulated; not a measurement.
{"formula": "C7H7CuINO", "space_group": "P2_12_12_1", "property": "refractive index and optical absorption", "method": {"name": "r²SCAN+rVV10 by independent particles, moved to HSE06's gap, without excitons, local fields, phonons or spin–orbit coupling", "program": "dft", "known_error": "In our tests on 54 crystals with direct gaps over 1.2 eV, it missed the refractive index measured below the gap by 3% on average, while Abbe numbers were about a quarter too high, and absorption near the edge was often only half the measured."}, "notes": ["The onsets share the error of HSE06's gap. In our tests on 80 compounds of Cu or Ag, HSE06 missed the measured gap by 0.35 eV on average, and was usually too narrow.", "The remaining notes are on the crystal's structure and ground state.", "r²SCAN binds monovalent Cu in halides too weakly against divalent Cu and the metal, by 0.3 to 0.5 eV for each Cu atom in our tests against measurement. So it makes the real CuCl, CuBr and CuI unstable, and halides with less Cu too stable.", "r²SCAN+rVV10 puts Cu's and Ag's filled d levels too high, so such a compound's gap is typically 0.6 to 1.1 eV too narrow, and can close."], "caution": "Some of these results are doubtful; see the notes after them.", "values": {"refractive_index_at_long_wavelengths": 1.95, "electronic_permittivity": 3.81, "refractive_index_at_589_nm": 2.11, "refractive_index_at_589_nm_by_polarisation": {"along a": 1.83, "along b": 2.21, "along c": 2.27}, "birefringence_at_long_wavelengths": 0.206, "birefringence_at_589_nm": 0.439, "abbe_number": null, "onset_of_direct_absorption_at_1_per_μm_eV": 1.51, "onset_above_band_gap_eV": 0.02, "onset_of_direct_absorption_at_10_per_μm_eV": 2.71, "direct_absorption_at_589_nm_per_μm": 5.5, "efficiency_of_an_ideal_solar_cell_0.5_μm_thick_by_direct_absorption_percent": 27.0}, "structure": {"cell": {"a": 3.95, "b": 8.152, "c": 25.823}, "sites": [["N", "4a", -0.0277, 0.069, 0.0928], ["H", "4a", 0.1634, 0.1697, 0.3841], ["H", "4a", 0.1704, 0.0173, 0.3017], ["H", "4a", 0.2707, 0.3862, 0.4484], ["H", "4a", 0.1488, -0.032, 0.7088], ["H", "4a", 0.1873, 0.4943, 0.1587], ["H", "4a", 0.2781, 0.7669, 0.6402], ["H", "4a", 0.2826, 0.5493, 0.7264], ["Cu", "4a", -0.0688, 0.2333, 0.0354], ["C", "4a", 0.1356, 0.4138, 0.4129], ["C", "4a", -0.074, 0.7929, 0.1236], ["C", "4a", 0.1049, 0.5312, 0.1975], ["C", "4a", 0.106, 0.832, 0.1684], ["C", "4a", 0.2912, 0.0058, 0.675], ["C", "4a", 0.1373, 0.1073, 0.1368], ["C", "4a", 0.2057, 0.7054, 0.2073], ["O", "4a", 0.1237, 0.2554, 0.7448], ["I", "4a", -0.0608, 0.055, 0.9511]], "relaxed_in": "r²SCAN+rVV10", "starting_structure": "a measured one from the Crystallography Open Database"}, "ground_state": {"method": "r²SCAN+rVV10", "program": "dft", "energy_above_hull_meV_per_atom": 218, "magnetic_order": "none"}, "notes_on_the_results": {"notes": ["Every transition is moved up by 0.83 eV, which makes the least direct gap 1.49 eV, as in HSE06. That is also its band gap.", "The transition across r²SCAN+rVV10's least direct gap, at Γ, is weak: its Kane energy 2|p|²/m is 0.03 eV, as a mean over polarisations (0.03 along a, 0.05 along b and 0.00 along c). Several states lie at each end, and the Kane energy is summed over those at one end. The first transition at that point whose mean Kane energy is 1 eV or more lies 2.28 eV higher.", "The polarisations' onsets lie close together: their spread, from where one reaches 1 per μm to where all do, is 0.07 eV.", "Up to 8 eV, the mean ε₂, smoothed by 0.1 eV, has 6 peaks, of which the lowest in energy and the most prominent are 0.41 at 1.6 eV, 1.9 at 2.8 eV, 4.2 at 6.4 eV and 3.9 at 7.1 eV.", "Light of 589 nm lies above the direct gap, so the index there is the real part of a complex one, which we haven't tested and which can change fast with the wavelength. The mean index rises by 0.0477 from 656 to 486 nm, for an Abbe number of 23.1, which doesn't count, since the crystal absorbs at or near those wavelengths.", "Sunlight (AM1.5G) offers 29.4 mA/cm² above the band gap of 1.49 eV, of which a film 500 nm thick on a mirror, with no reflection at its front, absorbs 24.8. With only the radiative loss of a perfect absorber with that gap, a film's efficiency would be 27.0%. That is as uncertain as the absorption near the edge.", "The shift exceeds the gap that it corrects, so the strength of the absorption near the edge is uncertain. Local fields would lower the index and the absorption most for light polarised perpendicular to its chains. If p, d or f levels of I form a band edge, spin–orbit coupling mixes them, which can brighten a weak or forbidden transition, though not one that parity forbids.", "Spin–orbit coupling, which is left out, narrows the least direct gap by 0.06 eV, and may move the onsets by as much.", "The remaining notes are on the crystal's structure and ground state.", "The crystal's relaxation moved far from the starting structure.", "Its volume ends 8% smaller than in the measured structure from which it began. The calculation leaves out thermal and zero-point expansion."]}, "run_times": {"this_property": ["HSE06 single point with band energies (72 atoms, 15 k-points, bands at 7 k-points): 66 s on 32 vCPUs (AMD EPYC).", "r²SCAN+rVV10 single point with independent-particle optics (72 atoms, 36 k-points, 18-point k-mesh for the optics, 354 bands, k·p interpolation between the k-points): 67 s on 16 vCPUs (AMD EPYC).", "r²SCAN+rVV10 single point with independent-particle optics (72 atoms, 36 k-points, 1 k-point for the optics, 88 empty bands): 62 s on 16 vCPUs (AMD EPYC).", "Together these used 70 vCPU-minutes."]}}